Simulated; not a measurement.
{"material": "amorphous SiO₂/largely crystalline HfO₂ with an oxide layer of 75% Al and 25% Y", "family": "dipole layers between amorphous silica and largely crystalline hafnia", "design": {"dopant": "Al", "codopant": "Y", "share": 25}, "added_cations_1e14_per_cm2": {"Al": 5.44, "Y": 1.81}, "method": "Learned potentials made this structure. NEP89 quenched the two films, and PET-MAD relaxed them, and then, with every mass set to 25 u, melted the middle of the stack at 5000 K, held it at 3200 K for 4.5 ps, cooled it to 1400 K in 9 ps and then to 100 K, and relaxed it. r²SCAN at 500 eV (PAW, Γ point, dipole correction) then relaxed it for up to 12 steps, towards 0.12 eV/Å. Atoms tagged 0 stayed where the potentials put them, and those tagged 2 moved as one body. The undoped stacks' and crystalline oxides' values were calculated beforehand in the DFT code, with the same PAW files. A threshold shift is the vacuum step of a blank, which is the same stack with a layer of HfO₂, less this stack's.", "check_against_measurements": "This method missed its check: for six elements, differences between mean shifts were 0.32 V off, where 0.25 was allowed and predicting no change gives 0.44. That supports a large change's direction, and not its size. The other quantities are unchecked. Measured with Al alone, in other stacks: +40 mV for each 10¹⁴/cm² (Suarez-Segovia et al., IEEE Electron Device Letters), and +0.12 V for 0.56 nm of its oxide (Zheng et al., IEEE Transactions on Electron Devices, 2022). Measured with Y alone, in other stacks: −0.14 V for 0.1 nm of its oxide, and −0.22 V for 0.7 nm (Zheng et al., IEEE Transactions on Electron Devices, 2022).", "limits": "There is no silicon channel, gate metal or fixed charge, and the layer was put at the interface by hand. The potentials have no explicit long-range electrostatics. PET-MAD's energies favour large dipoles more than r²SCAN's do, so it probably exaggerates differences between layers. The slab's free faces can set its gap. The melt's height is fixed by an assumed volume for each oxide, which the added thickness mostly repeats.", "note": "This is one small glass. Its step scatters from glass to glass by 0.6 to 1.2 V, depending on the layer, so only the mean of many is a prediction. A state's shares are as the DFT code divides it among the atoms, and another division would give other shares.", "zero_of_the_shifts": "The blank only adds HfO₂ to HfO₂, which should shift nothing, yet its vacuum step lies 0.26 ± 0.05 V from that of the stack with no layer, for an unknown cause. So the zero of these shifts is unsure by about that much, and those from the blank were mostly more negative than the measured ones. This layer's mean shift is negative from the blank and positive from the stack with no layer, so the calculation doesn't show which way it moves a threshold.", "threshold_shift_of_all_cells_V": {"mean": -0.074, "standard_error": 0.081, "cells": 128, "mean_from_the_stack_with_no_layer": 0.19}, "r2SCAN": {"vacuum_step_hafnia_less_silica_eV": -1.479, "slab_gap_eV": 4.261, "highest_filled_state_shares": {"O": 0.95, "Si": 0.04, "Hf": 0.0, "Y": 0.01, "Al": 0.0}, "lowest_empty_state_shares": {"O": 0.39, "Si": 0.0, "Hf": 0.61, "Y": 0.0, "Al": 0.0}, "threshold_shift_V": -0.106, "largest_force_left_eV_per_angstrom": 0.108, "dopants": {"Al": {"effective_coordination_number": 3.95, "oxygen_bond_angstrom": 1.77, "share_of_its_oxygens_on_Si": 0.3, "share_of_its_oxygens_on_Hf": 0.55}, "Y": {"effective_coordination_number": 4.73, "oxygen_bond_angstrom": 2.238, "share_of_its_oxygens_on_Si": 0.55, "share_of_its_oxygens_on_Hf": 0.45}}, "Si_O_Si_bridges": 42, "oxygens_on_one_Si": 12, "O_O_bonds": 0}, "structure_from_the_learned_potentials": {"cell_angstrom": [10.5, 10.5, 28.0], "elements": "O O Si O O O O Si O O O Si O O O Si O Si Si O O O O O O O Si O Si Si O O O Si O O Si O Si O Si O O O O Si O O Si O Si O O O O Si O O Si O O Si Si O O Si Si O Si Si O O O Hf O Hf O Hf Hf Hf Hf Hf O O O O O Hf O O O O O O O Hf O Hf O Hf O Hf O O Hf O Hf O Hf O O O Hf O O O O Hf O O O O O Hf O Hf Hf O O O Hf O Hf O O O O Hf O Hf O O O O Y Al O O Y Al Al Al O O O O O Al Al O O O O O", "tags": "01110110011110011111010011011001010100000110011000001100011110110000110111122212122222121112121122212221112212111122212212121121121111112222212111111111111111111111", "positions_angstrom": [[8.967, 6.445, 8.055], [6.769, 6.273, 14.762], [2.295, 5.972, 12.072], [5.164, 6.719, 9.634], [9.405, 0.626, 7.941], [8.612, 5.169, 12.739], [9.48, 5.119, 10.272], [9.169, 3.607, 6.186], [5.308, 5.463, 5.227], [6.539, 3.227, 12.292], [4.469, 4.602, 14.734], [5.553, 8.452, 12.625], [2.654, 7.034, 10.892], [7.286, 8.563, 7.818], [1.901, 3.538, 7.468], [1.786, 2.214, 15.329], [8.279, 10.402, 10.504], [1.949, 4.283, 8.875], [9.491, 10.459, 9.433], [2.811, 9.489, 9.656], [4.008, 9.13, 7.308], [3.532, 4.743, 9.046], [6.119, 5.39, 7.66], [0.86, 5.498, 8.728], [4.323, 8.853, 11.692], [6.969, 9.222, 12.478], [3.455, 10.267, 8.303], [8.58, 2.734, 10.415], [2.787, 8.667, 11.09], [6.698, 5.622, 6.108], [3.082, 10.198, 5.146], [0.01, 0.964, 10.254], [2.336, 0.606, 7.479], [10.28, 2.552, 10.577], [7.866, 4.524, 5.761], [5.523, 1.496, 14.206], [9.377, 0.523, 6.314], [7.292, 7.122, 5.752], [1.704, 3.716, 5.865], [3.676, 7.601, 5.012], [1.979, 0.696, 5.884], [1.616, 8.957, 12.203], [6.234, 6.911, 12.164], [3.804, 6.419, 7.192], [4.608, 0.813, 8.826], [7.088, 3.386, 10.751], [6.008, 2.718, 9.751], [8.884, 2.026, 5.862], [8.414, 7.812, 8.729], [9.402, 3.874, 7.771], [4.685, 5.792, 8.383], [0.396, 0.261, 5.737], [1.084, 3.238, 9.82], [0.422, 1.68, 14.706], [2.661, 4.949, 5.302], [9.754, 5.168, 8.676], [0.123, 4.007, 5.504], [1.997, 9.847, 17.262], [7.378, 0.127, 11.81], [6.917, 4.965, 10.447], [7.672, 7.454, 10.119], [7.172, 8.71, 6.185], [9.9, 4.897, 11.838], [3.795, 1.947, 11.194], [8.358, 9.813, 5.816], [4.127, 9.036, 5.691], [3.829, 6.07, 5.609], [2.122, 2.226, 5.308], [6.472, 6.478, 10.554], [5.003, 1.527, 10.254], [5.762, 9.239, 5.519], [9.648, 8.852, 9.073], [9.074, 4.464, 17.36], [7.367, 3.083, 17.445], [4.664, 10.238, 16.9], [3.848, 9.449, 21.453], [0.346, 5.568, 22.933], [2.095, 1.613, 22.557], [0.626, 7.933, 13.732], [7.343, 4.205, 21.463], [5.62, 5.657, 18.875], [2.096, 6.865, 22.561], [9.086, 5.616, 20.982], [7.348, 8.013, 22.988], [9.084, 0.365, 20.97], [0.346, 8.011, 22.984], [7.267, 1.669, 18.917], [0.345, 4.202, 21.459], [7.486, 9.624, 19.246], [1.046, 7.058, 15.589], [9.131, 1.932, 17.081], [5.599, 8.335, 21.172], [3.919, 4.511, 19.345], [2.095, 5.614, 20.978], [1.804, 7.511, 18.118], [3.606, 8.564, 17.617], [7.343, 2.76, 22.986], [7.345, 9.451, 21.453], [9.092, 3.089, 21.17], [8.911, 5.743, 18.908], [9.095, 8.335, 21.169], [0.344, 9.45, 21.455], [7.34, 0.318, 22.928], [0.369, 4.756, 19.295], [2.7, 5.591, 15.349], [0.273, 9.814, 19.259], [9.091, 1.615, 22.556], [5.594, 3.089, 21.172], [1.962, 0.704, 18.816], [5.597, 5.617, 20.98], [3.872, 9.658, 19.307], [6.11, 4.804, 17.085], [0.272, 3.385, 17.715], [2.001, 3.737, 14.747], [3.847, 0.315, 22.926], [2.097, 3.086, 21.167], [0.346, 2.758, 22.979], [9.057, 0.533, 18.811], [5.593, 0.366, 20.968], [3.846, 8.01, 22.984], [7.338, 4.331, 19.298], [2.096, 8.336, 21.169], [7.236, 6.906, 19.024], [5.597, 6.864, 22.566], [5.68, 1.985, 16.991], [2.362, 5.753, 18.904], [5.594, 1.611, 22.556], [9.186, 7.681, 13.542], [3.171, 1.471, 14.949], [0.338, 0.318, 22.926], [5.331, 0.726, 18.718], [0.285, 1.935, 19.114], [0.392, 8.518, 16.987], [9.39, 7.395, 17.874], [4.129, 6.983, 18.833], [3.687, 1.699, 18.981], [7.342, 5.568, 22.944], [9.094, 6.866, 22.565], [3.842, 2.758, 22.986], [3.846, 4.202, 21.46], [2.093, 0.363, 20.973], [1.879, 4.821, 17.182], [3.846, 5.568, 22.935], [1.654, 2.099, 16.971], [3.838, 2.938, 13.094], [5.674, 7.53, 15.514], [3.006, 4.585, 11.984], [7.272, 3.343, 15.145], [9.321, 0.501, 15.171], [6.959, 2.315, 13.709], [6.11, 4.703, 15.314], [4.748, 1.098, 15.722], [5.192, 8.467, 14.157], [0.227, 9.386, 15.07], [0.608, 5.95, 12.196], [4.04, 7.038, 16.145], [8.045, 0.988, 13.105], [7.773, 8.367, 17.991], [7.858, 6.584, 13.378], [6.477, 8.211, 16.852], [5.988, 0.666, 11.242], [9.043, 9.769, 17.132], [2.482, 6.65, 13.57], [10.406, 3.343, 12.017]]}, "structure_after_r2SCAN": {"cell_angstrom": [10.5, 10.5, 28.0], "elements": "O O Si O O O O Si O O O Si O O O Si O Si Si O O O O O O O Si O Si Si O O O Si O O Si O Si O Si O O O O Si O O Si O Si O O O O Si O O Si O O Si Si O O Si Si O Si Si O O O Hf O Hf O Hf Hf Hf Hf Hf O O O O O Hf O O O O O O O Hf O Hf O Hf O Hf O O Hf O Hf O Hf O O O Hf O O O O Hf O O O O O Hf O Hf Hf O O O Hf O Hf O O O O Hf O Hf O O O O Y Al O O Y Al Al Al O O O O O Al Al O O O O O", "tags": "01110110011110011111010011011001010100000110011000001100011110110000110111122212122222121112121122212221112212111122212212121121121111112222212111111111111111111111", "positions_angstrom": [[8.967, 6.445, 8.055], [6.821, 6.32, 14.617], [2.295, 5.988, 11.923], [5.16, 6.743, 9.612], [9.405, 0.626, 7.941], [8.634, 5.198, 12.72], [9.476, 5.122, 10.264], [9.169, 3.607, 6.186], [5.308, 5.463, 5.227], [6.592, 3.253, 12.139], [4.539, 4.639, 14.489], [5.534, 8.439, 12.506], [2.601, 7.052, 10.739], [7.286, 8.563, 7.818], [1.901, 3.538, 7.468], [1.84, 2.205, 15.088], [8.26, 10.394, 10.421], [1.957, 4.286, 8.87], [9.512, 10.442, 9.409], [2.762, 9.516, 9.601], [4.008, 9.13, 7.308], [3.546, 4.734, 9.031], [6.119, 5.39, 7.66], [0.86, 5.498, 8.728], [4.33, 8.828, 11.546], [6.945, 9.213, 12.37], [3.455, 10.267, 8.303], [8.62, 2.734, 10.293], [2.779, 8.666, 10.99], [6.698, 5.622, 6.108], [3.082, 10.198, 5.146], [0.019, 0.935, 10.26], [2.336, 0.606, 7.479], [10.295, 2.533, 10.539], [7.866, 4.524, 5.761], [5.572, 1.506, 14.001], [9.377, 0.523, 6.314], [7.292, 7.122, 5.752], [1.704, 3.716, 5.865], [3.676, 7.601, 5.012], [1.979, 0.696, 5.884], [1.636, 8.99, 12.102], [6.23, 6.895, 12.098], [3.804, 6.419, 7.192], [4.608, 0.813, 8.826], [7.137, 3.399, 10.605], [6.068, 2.717, 9.611], [8.884, 2.026, 5.862], [8.414, 7.812, 8.729], [9.402, 3.874, 7.771], [4.685, 5.792, 8.383], [0.396, 0.261, 5.737], [1.091, 3.228, 9.803], [0.463, 1.689, 14.489], [2.661, 4.949, 5.302], [9.754, 5.168, 8.676], [0.123, 4.007, 5.504], [2.077, 9.871, 17.008], [7.364, 0.119, 11.719], [6.942, 4.978, 10.326], [7.686, 7.466, 10.123], [7.172, 8.71, 6.185], [9.906, 4.89, 11.814], [3.821, 2.035, 11.064], [8.358, 9.813, 5.816], [4.127, 9.036, 5.691], [3.829, 6.07, 5.609], [2.122, 2.226, 5.308], [6.481, 6.477, 10.496], [5.04, 1.578, 10.174], [5.762, 9.239, 5.519], [9.667, 8.836, 9.061], [9.125, 4.472, 17.079], [7.413, 3.094, 17.191], [4.718, 10.233, 16.641], [3.912, 9.457, 21.167], [0.411, 5.576, 22.647], [2.16, 1.62, 22.27], [0.664, 7.947, 13.583], [7.408, 4.213, 21.177], [5.671, 5.694, 18.605], [2.161, 6.873, 22.275], [9.151, 5.623, 20.695], [7.413, 8.021, 22.702], [9.148, 0.372, 20.684], [0.41, 8.019, 22.697], [7.328, 1.68, 18.664], [0.41, 4.21, 21.172], [7.532, 9.638, 18.989], [1.094, 7.059, 15.403], [9.18, 1.931, 16.828], [5.663, 8.343, 20.886], [3.984, 4.522, 19.06], [2.159, 5.622, 20.691], [1.864, 7.53, 17.899], [3.659, 8.574, 17.383], [7.408, 2.768, 22.699], [7.41, 9.459, 21.167], [9.157, 3.097, 20.883], [8.966, 5.744, 18.628], [9.159, 8.343, 20.883], [0.409, 9.458, 21.168], [7.405, 0.326, 22.641], [0.42, 4.751, 19.019], [2.752, 5.592, 15.131], [0.328, 9.808, 18.946], [9.156, 1.622, 22.269], [5.658, 3.096, 20.885], [2.026, 0.736, 18.542], [5.662, 5.625, 20.693], [3.956, 9.663, 19.045], [6.149, 4.802, 16.838], [0.316, 3.392, 17.442], [2.064, 3.732, 14.516], [3.912, 0.323, 22.64], [2.162, 3.093, 20.88], [0.41, 2.766, 22.692], [9.101, 0.554, 18.542], [5.657, 0.373, 20.681], [3.911, 8.018, 22.697], [7.395, 4.343, 19.021], [2.16, 8.343, 20.883], [7.303, 6.914, 18.776], [5.662, 6.872, 22.28], [5.727, 1.984, 16.745], [2.424, 5.758, 18.638], [5.658, 1.619, 22.27], [9.21, 7.77, 13.385], [3.214, 1.455, 14.71], [0.402, 0.325, 22.64], [5.399, 0.725, 18.455], [0.335, 1.945, 18.85], [0.449, 8.552, 16.803], [9.437, 7.406, 17.629], [4.176, 7.0, 18.61], [3.755, 1.698, 18.722], [7.407, 5.576, 22.657], [9.159, 6.873, 22.279], [3.907, 2.765, 22.699], [3.91, 4.21, 21.174], [2.157, 0.37, 20.687], [1.927, 4.823, 16.929], [3.91, 5.575, 22.649], [1.725, 2.108, 16.729], [3.883, 2.99, 12.938], [5.695, 7.53, 15.341], [2.994, 4.602, 11.808], [7.325, 3.367, 14.937], [9.363, 0.49, 14.942], [7.001, 2.327, 13.534], [6.171, 4.728, 15.079], [4.784, 1.09, 15.488], [5.152, 8.489, 14.031], [0.304, 9.415, 14.904], [0.62, 5.944, 12.139], [4.086, 6.994, 15.961], [8.073, 0.981, 12.975], [7.831, 8.376, 17.748], [7.902, 6.658, 13.249], [6.482, 8.223, 16.671], [5.993, 0.708, 11.178], [9.047, 9.768, 16.89], [2.558, 6.69, 13.39], [10.374, 3.327, 11.983]]}, "run_times": ["melt and quench of 2 cells with the learned potential PET-MAD, 64 runs (164 atoms): 2,008 to 5,995 s each on 4 vCPUs (AMD EPYC, Intel Xeon).", "r²SCAN relaxation, 128 runs (164 atoms): 88 to 833 s each on 16 vCPUs (AMD EPYC, Intel Xeon).", "HSE06 single point, 4 runs (164 atoms): 411 to 614 s each on 16 vCPUs (AMD EPYC)."]}